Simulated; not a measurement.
{"formula": "YbBi2O4Cl", "space_group": "P4/mmm", "property": "band gap", "method": {"name": "HSE06, without phonons or spin–orbit coupling", "program": "dft", "known_error": "We have no test on such magnets, and in our tests on 44 magnetic insulators of 3d metals HSE06 missed the measured gap by 0.7 eV on average."}, "notes": ["Whether the gap is direct is judged in the zone of the magnetic cell, which is twice as large as the crystal's primitive cell and folds its bands.", "Spin–orbit coupling, which is left out, splits a partly filled f shell, and may change this gap markedly.", "The remaining notes are on the crystal's structure and ground state.", "r²SCAN binds trivalent Yb too weakly, by about 0.6 eV for each Yb atom beyond its usual error, and divalent YbCl₂ by 0.4, in our tests against measurement. It also puts Yb's filled 4f levels too high, which narrows the gap of a compound of divalent Yb or closes it.", "r²SCAN can choose the wrong magnetic order, or give one to a crystal that really has none."], "structure": {"cell": {"a": 3.835, "c": 8.955}, "sites": [["Yb", "1a", 0, 0, 0], ["Bi", "2h", 0.5, 0.5, 0.2762], ["O", "4i", 0, 0.5, 0.1511], ["Cl", "1b", 0, 0, 0.5]], "relaxed_in": "r²SCAN", "starting_structure": "a measured one from the Crystallography Open Database"}, "values": {"band_gap_eV": 2.47, "gap_type": "indirect", "least_direct_gap_eV": 2.75, "band_gap_with_spin_orbit_eV": null}, "ground_state": {"method": "r²SCAN", "program": "dft", "energy_above_hull_meV_per_atom": 0, "band_gap_eV": 0.94, "band_gap_with_spin_orbit_eV": 0.81, "magnetic_order": "antiferromagnetic"}, "notes_on_the_results": {"notes": ["HSE06 with spin–orbit coupling isn't set up here for magnets. The change that the coupling makes in r²SCAN would leave a gap of 2.34 eV, but what it does to this partly filled shell there needn't hold in HSE06."]}, "run_times": {"this_property": ["HSE06 single point with band energies (16 atoms, 32 k-points, bands at 3 k-points, spin-polarised): 3.6 min on 16 vCPUs (AMD EPYC)."]}}